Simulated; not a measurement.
{"formula": "Rb2KIrF6", "space_group": "C2/m", "property": "orbital make-up of the electronic states", "method": {"name": "r²SCAN, with Löwdin's projections of the states", "program": "our DFT code", "known_error": "In our tests on 61 crystals, our DFT code and VASP agreed within 0.05 eV on a centre and 1 point on a share nine times in ten, but another choice of orbitals often changes a share by 10 to 60% of itself, and typically moves a centre by 0.1 eV, or by 0.3 for an early metal's d and 0.7 for a metal's p."}, "notes": ["Our DFT code projects the states on free atoms' orbitals, made orthogonal by Löwdin's method, and our own script averages over energy, so counts and shares are approximate.", "A shell's centre is the mean energy of the middle 80% of its filled states, over all its element's atoms, and its marks are the means around their 10% and 90% points. Its count includes its share of the bonds, so a formally empty shell has one too.", "What a shell has below the lowest energy that is counted, as in the 2s bands of N, O and F, is left out, so its count can be short.", "Energies are from the valence-band top, and states are counted down to −12 eV, or −17 for Rb 4p and K 3p. A shell may have gaps between its marks, so its centre is a mean and needn't be a level. Weight in a distant band can pull a mark far out, and the centre too.", "The shares of the highest filled and the lowest empty state are means over any states that are degenerate with them. Those within 0.3 eV can differ, since a flatter band nearby can outweigh that state.", "The rest of the states lies in shells that aren't named, such as most elements' outer s, or in no orbital, as between the atoms. Most metals' empty p shells aren't projected on, so their neighbours' counts and shares take in part of that weight.", "These states are calculated without spin–orbit coupling, which would split Ir 5d and Rb 4p.", "The remaining notes are on the crystal's structure and ground state.", "In our tests on compounds of Rh, Ir, Pd, Pt or Au with oxygen or a halogen, the gap in r²SCAN was typically 30 to 50% narrower than HSE06's, which may itself be too wide.", "With spin–orbit coupling a gap in r²SCAN is usually too narrow, so it needn't be nearer the real one than the gap without."], "values": {"filled_shells": {"Rb 4p": {"electrons_per_atom": 6.0, "centre_eV": -10.55, "lower_mark_eV": -10.6, "upper_mark_eV": -10.5}, "K 3p": {"electrons_per_atom": 6.0, "centre_eV": -12.79, "lower_mark_eV": -12.8, "upper_mark_eV": -12.6}, "Ir 5d": {"electrons_per_atom": 7.0, "centre_eV": -1.76, "lower_mark_eV": -6.4, "upper_mark_eV": 0.0}, "F 2p": {"electrons_per_atom": 5.7, "centre_eV": -4.85, "lower_mark_eV": -6.4, "upper_mark_eV": -3.6}}, "shares_within_0.3_eV_of_the_valence_band_top_percent": {"Ir 5d": 77, "F 2p": 22, "the rest": 1}, "shares_within_0.3_eV_of_the_conduction_band_bottom_percent": {"Ir 5d": 68, "F 2p": 25, "the rest": 7}, "shares_of_the_highest_filled_state_percent": {"Ir 5d": 77, "F 2p": 23, "the rest": 1}, "shares_of_the_lowest_empty_state_percent": {"Ir 5d": 67, "F 2p": 21, "the rest": 12}}, "structure": {"cell": {"a": 10.83, "b": 6.196, "c": 6.465, "beta": 124.76}, "sites": [["Rb", "4i", 0.2436, 0, 0.7399], ["K", "2a", 0, 0, 0], ["Ir", "2d", 0, 0.5, 0.5], ["F", "4i", 0.2801, 0, 0.2148], ["F", "8j", 0.0357, 0.2729, 0.3165]], "relaxed_in": "r²SCAN", "starting_structure": "a calculated one from the Open Quantum Materials Database"}, "ground_state": {"method": "r²SCAN", "program": "our DFT code", "energy_above_hull_meV_per_atom": 0, "magnetic_order": "none"}, "notes_on_the_results": {"notes": ["The highest energy at which Rb 4p holds most of the states is −10.41 eV, and the next band begins 3.60 eV above that. The highest energy at which K 3p holds most of the states is −12.76 eV, and the next band begins 2.00 eV above that.", "The remaining notes are on the crystal's structure and ground state.", "The crystal's relaxation began in space group P-1 with 10 atoms in the primitive cell, and ended within 0.03 Å of the higher symmetry of space group C2/m."]}, "run_times": {"this_property": ["Our DFT code, r²SCAN single point with density of states (10 atoms, 5×5×5 k-mesh, 11×11×11 k-mesh for the density of states): 25 s on 16 vCPUs (AMD EPYC)."]}}